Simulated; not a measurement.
{"formula": "RbCuZnF6", "space_group": "Imma", "property": "relaxed structure and formation energy", "method": {"name": "r²SCAN", "program": "dft", "known_error": "On oxides and halides in our tests, it missed measured formation enthalpies by 0.07 eV per atom and volumes by 1% on average. Its competing phases and elements may have used any of our builds. Put on one zero, their energies agreed within 0.13 meV per atom in nine of ten, but about one magnetic run in fifty ended in another state."}, "notes": ["A learned potential took the relaxation's first steps, and DFT finished it. No distortion of lower symmetry was looked for, except any that an order of spins or orbitals brings, so the crystal may be unstable against one.", "The hull is built from a list of measured and predicted phases of these elements, in the same method. Most of those were relaxed by a learned potential and then loosely by DFT, which in a few left the potential's cell as it was.", "In our tests the cohesive energies of 22 transition metals missed by 0.4 eV per atom on average, and a compound carries its elements' errors in proportion.", "A label such as F1 counts that element's sites, in the structure's order.", "The formation energy is relative to bcc Rb, fcc Cu, hcp Zn and F₂ molecules.", "Our list of phases has no other structure of this formula, so none was compared.", "Its gap is called direct or indirect in the zone of the magnetic cell, which is twice as large as the crystal's primitive cell and folds its bands.", "r²SCAN can choose the wrong magnetic order, or give one to a crystal that really has none."], "caution": "Some of these results are doubtful; see the notes after them.", "values": {"formation_energy_eV_per_atom": -2.346, "energy_above_hull_meV_per_atom": 0, "cohesive_energy_eV_per_atom": 3.61, "band_gap_eV": 0.85, "gap_is_direct": true, "least_direct_gap_eV": 0.85, "density_g_per_cm3": 4.15, "volume_Å3_per_atom": 14.61, "magnetic_order": "antiferromagnetic", "kind_of_order_is_decided_in_this_method": true, "net_moment_μB_per_formula_unit": 0.0, "dimensions_of_bonding": 3, "is_polar": false, "nearest_neighbours_Å": {"Cu–F": 1.88, "Zn–F": 1.96, "Rb–F": 2.96}, "neighbours": {"Rb": "6 F (1 at 2.96, 4 at 3.06 and 1 at 3.32 Å) [12 more F at 3.62 to 3.66 Å]", "Cu": "6 F (4 at 1.88 and 2 at 1.89 Å) [CuF₆ octahedron]", "Zn": "6 F (2 at 1.96 and 4 at 2.02 Å) [ZnF₆ octahedron, angles 84 to 96°]", "F1": "2 Zn at 1.96 Å (131° apart) and 1 Rb at 2.96 Å", "F2": "2 Cu at 1.89 Å (145° apart) and 1 Rb at 3.32 Å", "F3": "1 Cu at 1.88 Å, 1 Zn at 2.02 Å (Cu–F–Zn 135°) and 1 Rb at 3.06 Å"}, "shortest_distances_of_other_pairs_Å": {"Zn–Zn": 3.57, "Cu–Zn": 3.6, "Cu–Cu": 3.6}, "lowest_mixture_of_other_formulas": [{"formula": "RbCuF4", "space_group": "P-62m", "share_of_atoms": 0.667, "formation_energy_eV_per_atom": -2.205, "structure_is_from": "our own calculations"}, {"formula": "ZnF2", "space_group": "P4_2/mnm", "share_of_atoms": 0.333, "formation_energy_eV_per_atom": -2.591, "structure_is_from": "the Materials Project"}], "energy_above_that_mixture_meV_per_atom": -13}, "structure": {"cell": {"a": 7.146, "b": 7.204, "c": 10.218}, "sites": [["Rb", "4e", 0, 0.25, 0.6194], ["Cu", "4a", 0, 0, 0], ["Zn", "4c", 0.25, 0.25, 0.25], ["F", "4e", 0, 0.25, 0.3299], ["F", "4e", 0, 0.25, 0.9443], ["F", "16j", 0.1891, 0.0414, 0.1242]], "relaxed_in": "r²SCAN", "before_relaxation": {"source": "a calculated one from the Alexandria database", "space_group": "Imma", "cell": {"a": 7.241, "b": 7.401, "c": 10.317}, "sites": [["Rb", "4e", 0, 0.25, 0.6232], ["Cu", "4a", 0, 0, 0], ["Zn", "4c", 0.25, 0.25, 0.25], ["F", "4e", 0, 0.25, 0.3316], ["F", "4e", 0, 0.25, 0.9463], ["F", "16j", 0.1904, 0.0407, 0.1256]]}}, "notes_on_the_results": {"notes": ["Through its 6 F, Cu shares corners with 2 Cu (Cu–F–Cu 145°) and 4 Zn. Through its 6 F, Zn shares corners with 4 Cu and 2 Zn (Zn–F–Zn 131°). That count leaves out Rb.", "Without a U, the gap in r²SCAN of a compound with moments on an open d shell can be several times too narrow."]}, "run_times": {"relaxation_and_ground_state": ["The learned potential PET-MAD, first guess at the structure, which DFT may not use (18 atoms): 19 s on 4 vCPUs (AMD EPYC).", "r²SCAN single point, 6 runs (18 atoms): from 8 s (48 k-points, light settings) to 35 s (4×4×4 k-mesh, spin-polarised, light settings) on 4 vCPUs, summing to 1.8 min.", "r²SCAN single point, 11 runs (spin-polarised): from 12 s (36 atoms, 24 k-points, light settings) to 46 s (72 atoms, 12 k-points, light settings) on 16 vCPUs (Intel Xeon), summing to 4.2 min.", "r²SCAN relaxation, 2 runs (spin-polarised): 28 s (36 atoms, 36 k-points, 5 steps) and 36 s (18 atoms, 144 k-points, 6 steps) on 16 vCPUs (Intel Xeon).", "r²SCAN single point with band energies, 2 runs (36 atoms, 90 k-points, spin-polarised): 43 s (bands at 4 k-points) and 78 s (bands at 71 k-points) on 16 vCPUs (Intel Xeon).", "Together these used 2.1 vCPU-hours."]}}